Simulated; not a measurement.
{"formula": "C3H10Mn2N2Se2", "space_group": "Cmc2_1", "property": "electric field gradients and quadrupole couplings", "method": {"name": "r²SCAN+rVV10", "program": "dft", "known_error": "In our tests on 74 crystals, none a known magnet or with a U, 83 quadrupole couplings lay typically 10% from the measured ones, but small ones can be far off, and in four salts with nearly degenerate d orbitals Fe's Mössbauer splittings were mostly 1.6 to 3 times too large."}, "notes": ["The gradients are for atoms at rest. Vzz is the tensor's principal value of largest size. A coupling is the size of eQVzz/h, for the isotope's tabulated quadrupole moment Q (Stone, IAEA, INDC(NDS)-0833, 2021). A site's number counts its element's sites in the structure's order.", "The gradients are those of the magnetic state, whose order, uneven filling of the orbitals or slight distortion can give a site a gradient or an asymmetry that the structure's symmetry forbids. Where it makes a site's atoms differ, the largest is given. An NQR line leaves out the hyperfine field of that order, which would split it.", "Our tests had no ²H, and no ¹⁴N in a molecule. Where water or a CH₃, NH₃ or NH₄ group turns, a measured coupling is an average, and can be far smaller.", "The remaining notes are on the crystal's structure and ground state.", "Without a U, the gap in r²SCAN+rVV10 of a compound with moments on an open d shell can be several times too narrow.", "r²SCAN+rVV10 can choose the wrong magnetic order, or give one to a crystal that really has none."], "caution": "Some of these results are doubtful; see the notes after them.", "values": {"sites": {"N": {"Vzz_1e21_V_per_m2": -6.8, "asymmetry": 0.38, "isotope": "14N", "quadrupole_coupling_size_MHz": 3.36, "highest_NQR_line_MHz": 2.84}, "H1": {"Vzz_1e21_V_per_m2": 2.71, "asymmetry": 0.01, "isotope": "2H", "quadrupole_coupling_size_MHz": 0.187, "highest_NQR_line_MHz": 0.141}, "H2": {"Vzz_1e21_V_per_m2": 2.7, "asymmetry": 0.01, "isotope": "2H", "quadrupole_coupling_size_MHz": 0.187, "highest_NQR_line_MHz": 0.141}, "H3": {"Vzz_1e21_V_per_m2": 2.65, "asymmetry": 0.05, "isotope": "2H", "quadrupole_coupling_size_MHz": 0.183, "highest_NQR_line_MHz": 0.14}, "H4": {"Vzz_1e21_V_per_m2": 2.67, "asymmetry": 0.06, "isotope": "2H", "quadrupole_coupling_size_MHz": 0.185, "highest_NQR_line_MHz": 0.141}, "H5": {"Vzz_1e21_V_per_m2": 3.22, "asymmetry": 0.11, "isotope": "2H", "quadrupole_coupling_size_MHz": 0.222, "highest_NQR_line_MHz": 0.173}, "H6": {"Vzz_1e21_V_per_m2": 3.22, "asymmetry": 0.11, "isotope": "2H", "quadrupole_coupling_size_MHz": 0.222, "highest_NQR_line_MHz": 0.173}, "Mn": {"Vzz_1e21_V_per_m2": -2.13, "asymmetry": 0.57, "Vzz_axis": "at 53° to its shortest bond (to N)", "isotope": "55Mn", "quadrupole_coupling_size_MHz": 17.0, "highest_NQR_line_MHz": 4.83}, "C1": {"Vzz_1e21_V_per_m2": 0.25, "asymmetry": 0.74}, "C2": {"Vzz_1e21_V_per_m2": 2.53, "asymmetry": 0.37}, "Se": {"Vzz_1e21_V_per_m2": 1.4, "asymmetry": 0.85}}}, "structure": {"cell": {"a": 20.244, "b": 6.594, "c": 6.54}, "sites": [["N", "8b", 0.1247, 0.1946, 0], ["H", "4a", 0, 0.0116, 0.0043], ["H", "4a", 0, 0.2136, 0.182], ["H", "8b", 0.0608, 0.4311, 0.93], ["H", "8b", 0.0611, 0.231, 0.7531], ["H", "8b", 0.1293, 0.0405, -0.0137], ["H", "8b", 0.1278, 0.2256, 0.1532], ["Mn", "8b", 0.2101, 0.3426, 0.8643], ["C", "4a", 0, 0.1775, 0.0181], ["C", "8b", 0.0614, 0.2655, 0.9168], ["Se", "8b", 0.184, 0.3026, 0.4881]], "relaxed_in": "r²SCAN+rVV10", "starting_structure": "a measured one from the Crystallography Open Database"}, "ground_state": {"method": "r²SCAN+rVV10", "program": "dft", "energy_above_hull_meV_per_atom": 57, "magnetic_order": "antiferromagnetic"}, "notes_on_the_results": {"notes": ["By Löwdin's projections, Mn's d orbitals hold 5.35 electrons, and dxy + dx²−y² − (dxz + dyz)/2 − dz² is −0.03, with z along the axis of Vzz. These counts move charge from anions to cations, so they compare only between sites with like neighbours, and to about 0.03 electron. A positive imbalance makes Vzz more positive, but uneven p orbitals, which aren't counted, often outweigh it.", "Where the asymmetry is near 1, Vzz's sign and axis say little.", "The remaining notes are on the crystal's structure and ground state.", "A non-collinear magnetic order, of which none was calculated, is likely to be lower."]}, "run_times": {"this_property": ["r²SCAN+rVV10 single point with electric field gradients (38 atoms, 120 k-points, spin-polarised): 63 s on 16 vCPUs (AMD EPYC).", "r²SCAN+rVV10 single point (38 atoms, 120 k-points, spin-polarised): 84 s on 16 vCPUs (AMD EPYC).", "Together these used 39 vCPU-minutes."]}}